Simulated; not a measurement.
{"formula": "CaPd4In2Al", "space_group": "R-3m", "property": "relaxed structure and formation energy", "method": {"name": "r²SCAN", "program": "dft", "known_error": "On alloys and other crystals with few anions or none in our tests, it missed measured formation enthalpies by 0.05 eV per atom and volumes by 1.5% on average. Its competing phases and elements may have used any of our builds. Put on one zero, their energies agreed within 0.13 meV per atom in nine of ten, but about one magnetic run in fifty ended in another state."}, "notes": ["A learned potential took the relaxation's first steps, and DFT finished it. No distortion of lower symmetry was looked for, except any that an order of spins or orbitals brings, so the crystal may be unstable against one.", "The hull is built from a list of measured and predicted phases of these elements, in the same method. Most of those were relaxed by a learned potential and then loosely by DFT, which in a few left the potential's cell as it was.", "In our tests the cohesive energies of 22 transition metals missed by 0.4 eV per atom on average, and a compound carries its elements' errors in proportion.", "The states at the Fermi level are averaged over about 0.1 eV.", "A label such as Pd1 counts that element's sites, in the structure's order.", "Our list of phases has no other structure of this formula, so none was compared."], "values": {"formation_energy_eV_per_atom": -0.713, "energy_above_hull_meV_per_atom": 55, "cohesive_energy_eV_per_atom": 4.07, "band_gap_eV": 0.0, "states_at_fermi_level_per_eV_per_atom": 0.32, "unenhanced_sommerfeld_coefficient_mJ_per_K2_per_mol_of_atoms": 0.75, "density_g_per_cm3": 8.32, "volume_Å3_per_atom": 18.03, "magnetic_order": "none", "dimensions_of_bonding": 3, "is_polar": false, "nearest_neighbours_Å": {"Pd–Al": 2.45, "Pd–In": 2.68, "Ca–Pd": 3.06}, "neighbours": {"Ca": "8 Pd (6 at 3.06 and 2 at 3.17 Å) and 6 In at 3.33 Å", "Pd1": "3 Al at 2.76 Å, 4 In (1 at 2.79 and 3 at 2.87 Å), 6 Pd (3 at 3.10 and 3 at 3.11 Å) and 1 Ca at 3.17 Å", "Pd2": "1 Al at 2.45 Å, 3 In at 2.68 Å, 3 Ca at 3.06 Å and 3 Pd at 3.10 Å", "In": "7 Pd (3 at 2.68, 1 at 2.79 and 3 at 2.87 Å), 3 Al at 3.29 Å and 3 Ca at 3.33 Å", "Al": "8 Pd (2 at 2.45 and 6 at 2.76 Å, the nearest two 180° apart) [cube]"}, "lowest_mixture_of_other_formulas": [{"formula": "CaPd3In2", "space_group": "P6mm", "share_of_atoms": 0.75, "formation_energy_eV_per_atom": -0.715, "structure_is_from": "our own calculations"}, {"formula": "PdAl", "space_group": "P2_13", "share_of_atoms": 0.25, "formation_energy_eV_per_atom": -0.926, "structure_is_from": "the Materials Project"}], "energy_above_that_mixture_meV_per_atom": 55}, "structure": {"cell": {"a": 4.567, "c": 23.953}, "sites": [["Ca", "3a", 0, 0, 0], ["Pd", "6c", 0, 0, 0.1323], ["Pd", "6c", 0, 0, 0.3978], ["In", "6c", 0, 0, 0.2486], ["Al", "3b", 0, 0, 0.5]], "relaxed_in": "r²SCAN", "before_relaxation": {"source": "a calculated one from the Alexandria database", "space_group": "R-3m", "cell": {"a": 4.607, "c": 24.001}, "sites": [["Ca", "3a", 0, 0, 0], ["Pd", "6c", 0, 0, 0.1326], ["Pd", "6c", 0, 0, 0.3966], ["In", "6c", 0, 0, 0.2494], ["Al", "3b", 0, 0, 0.5]]}}, "notes_on_the_results": {"notes": ["The formation energy is relative to fcc Ca, fcc Pd (ferromagnetic in r²SCAN, unlike the real metal; the moments lower that metal by about 10 meV per Pd atom), tetragonal In and fcc Al.", "No lower state came from starting with parallel spins."]}, "run_times": {"relaxation_and_ground_state": ["The learned potential PET-MAD, first guess at the structure, which DFT may not use (8 atoms): 11 s on 4 vCPUs (AMD EPYC).", "r²SCAN single point, 5 runs (8 atoms): from 9 s (256 k-points, light settings) to 21 s (784 k-points) on 4 vCPUs (AMD EPYC), summing to 70 s.", "r²SCAN relaxation (8 atoms, 256 k-points, 6 steps): 18 s on 4 vCPUs (AMD EPYC).", "r²SCAN single point with band energies (8 atoms, 392 k-points, bands at 180 k-points): 11 s on 16 vCPUs (AMD EPYC).", "Together these used 9.5 vCPU-minutes."]}}